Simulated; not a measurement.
{"formula": "Ni2FeSbO6", "space_group": "R3", "property": "band gap", "method": {"name": "HSE06, without phonons or spin–orbit coupling, but for the values that name the coupling", "program": "dft", "known_error": "In our tests on 44 magnetic insulators of 3d metals, HSE06 missed the measured gap, mostly an edge of absorption, by 0.7 eV on average, and was usually too wide."}, "notes": ["Whether the gap is direct is judged in the zone of the magnetic cell, which is twice as large as the crystal's primitive cell and folds its bands.", "Excitations within a partly filled d shell can absorb light far below this gap.", "That is with the moments along c, and is only an estimate, since a magnet's band edges may be other states in the two methods.", "The remaining notes are on the crystal's structure and ground state.", "r²SCAN+U can choose the wrong magnetic order, or give one to a crystal that really has none."], "values": {"band_gap_eV": 3.35, "gap_type": "direct", "least_direct_gap_eV": 3.35, "band_gap_with_spin_orbit_eV": 3.31, "sizes_of_the_largest_moments_within_atomic_spheres_μB": {"Fe": 4.02, "Ni": 1.71, "O": 0.14}}, "structure": {"cell": {"a": 5.121, "c": 13.84}, "sites": [["Ni", "3a", 0, 0, 0], ["Ni", "3a", 0, 0, 0.4944], ["Fe", "3a", 0, 0, 0.2048], ["Sb", "3a", 0, 0, 0.6981], ["O", "9b", 0.0356, 0.3519, 0.7664], ["O", "9b", 0.0374, 0.6773, 0.2686]], "relaxed_in": "r²SCAN+U (U = 2.4 eV on Ni and 2.5 eV on Fe)", "starting_structure": "a calculated one from the Alexandria database"}, "ground_state": {"method": "r²SCAN+U", "program": "dft", "energy_above_hull_meV_per_atom": 21, "band_gap_eV": 2.38, "band_gap_with_spin_orbit_eV": 2.34, "magnetic_order": "antiferromagnetic"}, "notes_on_the_results": {"notes": ["The gap with spin–orbit coupling is HSE06's, less the 0.04 eV that the coupling takes from the gap in r²SCAN+U on this structure."]}, "run_times": {"this_property": ["HSE06 single point with band energies (20 atoms, 32 k-points, bands at 4 k-points, spin-polarised): 87 s on 16 vCPUs (AMD EPYC)."]}}